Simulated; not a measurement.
{"formula": "CaIrF6", "space_group": "R-3", "property": "infrared spectrum", "method": {"name": "r²SCAN, from the harmonic vibrations at Γ and the Born charges, with those charges from Berry phases, and with the electronic permittivity in HSE06", "program": "dft", "known_error": "In our tests of r²SCAN on 200 measured infrared and Raman lines of 41 crystals, half of the frequencies were within 1.6% and nine in ten within 7%, soft ones worst, but no intensity was compared with a measurement; none of those tests was on a magnet."}, "notes": ["In our tests HSE06's electronic permittivity was 5% below the measured one in MnO, and 7 to 25% below PBEsol+U's in four oxides.", "By symmetry, the optical modes are 3Ag + 3Eg, seen in Raman spectra alone; and 4Au + 4Eu, seen in infrared spectra alone.", "Only a few kinds of bond are examined in naming a mode's motion, so it may also stretch others.", "The lines are at their harmonic, transverse frequencies. Stability away from Γ wasn't calculated. Intensities are areas, averaged over directions and for a mole of the formula as it's written. A relative one has the largest as 100, and is null where symmetry forbids the line. Brackets give the direction of the field that is absorbed. Only the main shares of the kinetic energy are given.", "The values leave out spin–orbit coupling.", "The remaining notes are on the crystal's structure and ground state.", "With spin–orbit coupling a gap in r²SCAN is usually too narrow, so it needn't be nearer the real one than the gap without.", "The magnetic orders were compared without spin–orbit coupling, which is strong on Ir, and can change which is lowest.", "r²SCAN can choose the wrong magnetic order, or give one to a crystal that really has none."], "caution": "The crystal's structure or ground state is in some doubt; see the notes after the results.", "values": {"infrared_active_lines": 8, "strongest_line_cm-1": 547, "its_intensity_km_per_mol": 1023, "total_intensity_km_per_mol": 2230, "highest_polar_longitudinal_frequency_cm-1": 652, "lines": [{"frequency_cm-1": 102, "symmetry": "Eg", "relative_intensity": null, "raman_active": true, "kinetic_energy": "F 100%", "motion": "turns IrF₆ groups"}, {"frequency_cm-1": 171, "symmetry": "Ag", "relative_intensity": null, "raman_active": true, "kinetic_energy": "F 100%", "motion": "turns IrF₆ groups"}, {"frequency_cm-1": 171, "symmetry": "Eu (⊥ c)", "relative_intensity": 14, "raman_active": false, "kinetic_energy": "F 68%, Ca 30%", "motion": "bends IrF₆ groups"}, {"frequency_cm-1": 195, "symmetry": "Au (∥ c)", "relative_intensity": 11, "raman_active": false, "kinetic_energy": "Ca 53%, F 45%"}, {"frequency_cm-1": 212, "symmetry": "Eu (⊥ c)", "relative_intensity": 5, "raman_active": false, "kinetic_energy": "F 50%, Ca 35%", "motion": "bends IrF₆ groups"}, {"frequency_cm-1": 215, "symmetry": "Eg", "relative_intensity": null, "raman_active": true, "kinetic_energy": "F 100%", "motion": "bends IrF₆ groups"}, {"frequency_cm-1": 217, "symmetry": "Ag", "relative_intensity": null, "raman_active": true, "kinetic_energy": "F 100%", "motion": "bends IrF₆ groups"}, {"frequency_cm-1": 237, "symmetry": "Au (∥ c)", "relative_intensity": 2, "raman_active": false, "kinetic_energy": "F 79%, Ir 21%", "motion": "bends IrF₆ groups"}, {"frequency_cm-1": 314, "symmetry": "Au (∥ c)", "relative_intensity": 12, "raman_active": false, "kinetic_energy": "F 61%, Ca 34%", "motion": "bends IrF₆ groups"}, {"frequency_cm-1": 315, "symmetry": "Eu (⊥ c)", "relative_intensity": 19, "raman_active": false, "kinetic_energy": "F 67%, Ca 22%", "motion": "bends IrF₆ groups"}, {"frequency_cm-1": 370, "symmetry": "Eg", "relative_intensity": null, "raman_active": true, "kinetic_energy": "F 100%", "motion": "stretches Ir–F antisymmetrically"}, {"frequency_cm-1": 547, "symmetry": "Eu (⊥ c)", "relative_intensity": 100, "raman_active": false, "kinetic_energy": "F 83%, Ir 17%", "motion": "stretches Ir–F antisymmetrically"}, {"frequency_cm-1": 555, "symmetry": "Au (∥ c)", "relative_intensity": 55, "raman_active": false, "kinetic_energy": "F 82%, Ir 18%", "motion": "stretches Ir–F antisymmetrically"}, {"frequency_cm-1": 634, "symmetry": "Ag", "relative_intensity": null, "raman_active": true, "kinetic_energy": "F 100%", "motion": "stretches Ir–F symmetrically"}]}, "structure": {"cell": {"a": 5.29, "c": 14.804}, "sites": [["Ca", "3a", 0, 0, 0], ["Ir", "3b", 0, 0, 0.5], ["F", "18f", 0.0325, 0.3752, 0.2441]], "relaxed_in": "r²SCAN", "starting_structure": "a calculated one, made by putting other elements into a structure from the Materials Project or the Crystallography Open Database and relaxing it with the learned potential PET-OMat"}, "ground_state": {"method": "r²SCAN", "program": "dft", "energy_above_hull_meV_per_atom": 0, "magnetic_order": "ferromagnetic", "kind_of_order_is_decided_in_this_method": false}, "notes_on_the_results": {"notes": ["The Born charges, as means over directions and each element's atoms, are 2.69 for Ca, 3.49 for Ir and −1.03 for F. A line's dipole needn't follow from the mean Born charges, since their principal values run from −2.10 to −0.47 for F.", "The remaining notes are on the crystal's structure and ground state.", "The magnetic order is undecided, since the lowest states are too close to rank with confidence.", "The gap depends on the order: in r²SCAN and on the same k-points, another state, with opposed spins and no net moment, has a gap that is 0.09 eV wider.", "Without a U, the gap in r²SCAN of a compound with moments on an open d shell can be several times too narrow.", "Spin–orbit coupling takes the ground state's largest spin moment from 0.52 to 0.33 μB."]}, "run_times": {"this_property": ["r²SCAN finite-difference Γ-point phonons with their ground state (8 atoms, 7×7×7 k-mesh, spin-polarised): 3.1 min on 16 vCPUs (AMD EPYC).", "r²SCAN single point with Berry-phase polarisation (8 atoms, 7×7×7 k-mesh, spin-polarised): 17 s on 4 vCPUs (Intel Xeon).", "r²SCAN single point with Berry-phase polarisation, 8 runs (8 atoms, 7×7×7 k-mesh, spin-polarised): 13 to 36 s each on 16 vCPUs, summing to 2.9 min.", "HSE06 single point (8 atoms, 4×4×4 k-mesh, spin-polarised): 17 s on 16 vCPUs (AMD EPYC).", "HSE06 DFPT permittivity and Born charges with their ground state (8 atoms, 4×4×4 k-mesh, further k-points of its own for the field's response, spin-polarised): 2.5 min on 16 vCPUs (AMD EPYC).", "Together these used 2.3 vCPU-hours."]}}